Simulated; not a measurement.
{"formula": "CoBr2·2H2O", "space_group": "C2/m", "property": "phonon spectrum", "method": {"name": "harmonic phonons by finite displacements in r²SCAN+U+rVV10", "program": "The DFT code for the forces and phonopy 4.13 for the interpolation, with our own scripts for the force constants and sums", "known_error": "In our tests of r²SCAN on magnetic insulators, mostly with a U, the highest optical frequency at Γ, without any longitudinal shift, was typically 1% from the measured one and at worst 35% (17 crystals), and the entropy, which lacks the spins' part, up to 22% too low (4)."}, "notes": ["The force constants are from frozen waves at 6 distinct wavevectors, on a superlattice that is at least 7 Å across.", "The LO–TO splitting is from Born charges and ε∞ found by perturbation theory with PBEsol+U, on the crystal as relaxed in PBEsol+U, with a U of 3.32 eV on Co, so the longitudinal modes and the highest frequency are less sure than the rest.", "The optical frequencies at Γ are without the shift of the longitudinal modes.", "The sums over the modes are given whether or not the crystal survives to each temperature, and leave out anharmonicity, thermal expansion and the spins' part.", "An instability between the calculated wavevectors could be missed, as could a weak one to a uniform strain.", "The Debye temperature is that of a Debye spectrum with the same mean frequency, and can lie far from the usual one, which rests on the sound waves.", "The dispersion's lines are in the reciprocal axes of the conventional cell, and run from Γ up to the wave that doubles the primitive cell. A point with * is interpolated, which is least sure for the lowest branches, and can make a real mode imaginary. At ζ = 0 the longitudinal modes have their shift for that direction. On a superlattice under 10 Å across, a low mode with * can be off by half or more, as one was in our test of HfVGe. Here the interpolation may well make the lowest modes too soft.", "Wavevectors q are in the reciprocal axes of the conventional cell.", "The remaining notes are on the crystal's structure and ground state.", "In our tests on oxides, the gap in r²SCAN with a U missed measured ones by 0.5 eV on average, and was about as often too wide as too narrow.", "r²SCAN+U+rVV10 can choose the wrong magnetic order, or give one to a crystal that really has none."], "caution": "Some of these results are doubtful; see the notes after them.", "values": {"has_imaginary_modes": null, "highest_frequency_cm-1": 3657, "optical_frequencies_at_gamma_cm-1": [5, 91, 107, 130, 132, 145, 148, 180, 194, 204, 266, 333, 371, 391, 486, 506, 630, 640, 1599, 1622, 3501, 3503, 3554, 3576], "highest_longitudinal_frequency_at_gamma_cm-1": 3657, "frequencies_at_zone_boundary_cm-1": {"q = (1, 0, 1/2)": [19, 61, 75, 80, 100, 120, 133, 143, 145, 165, 177, 196, 207, 346, 362, 390, 428, 462, 486, 619, 644, 1602, 1617, 3499, 3517, 3555, 3575], "q = (1, 0, 0)": [22, 71, 75, 90, 96, 118, 124, 132, 145, 148, 179, 180, 208, 257, 346, 356, 435, 436, 517, 594, 630, 1609, 1626, 3506, 3551, 3556, 3584], "q = (1/2, 1/2, 0)": [27, 28, 54, 86, 88, 118, 128, 134, 139, 147, 188, 199, 208, 284, 317, 366, 425, 474, 499, 622, 636, 1609, 1617, 3510, 3513, 3555, 3610], "q = (1/2, 1/2, 1/2)": [49, 68, 78, 99, 101, 118, 130, 150, 150, 161, 181, 194, 199, 354, 369, 378, 430, 471, 474, 622, 623, 1605, 1613, 3502, 3516, 3555, 3574], "q = (0, 0, 1/2)": [64, 77, 83, 96, 111, 120, 141, 142, 147, 158, 176, 181, 214, 354, 360, 413, 432, 457, 469, 613, 620, 1604, 1614, 3501, 3515, 3555, 3584]}, "dispersion_cm-1": {"(ζ, 0, 0)": {"ζ = 0": [0, 0, 0, 5, 91, 118, 130, 132, 145, 149, 194, 202, 210, 333, 371, 391, 400, 486, 506, 630, 641, 1599, 1622, 3501, 3503, 3554, 3652], "ζ = 1/2*": [22, 39, 53, 69, 88, 122, 130, 131, 137, 148, 187, 198, 211, 271, 336, 384, 419, 471, 500, 617, 638, 1602, 1621, 3502, 3516, 3554, 3619], "ζ = 1": [22, 71, 75, 90, 96, 118, 124, 132, 145, 148, 179, 180, 208, 257, 346, 356, 435, 436, 517, 594, 630, 1609, 1626, 3506, 3551, 3556, 3584]}, "(0, ζ, 0)": {"ζ = 0": [0, 0, 0, 5, 91, 107, 130, 132, 148, 165, 180, 194, 204, 266, 333, 371, 422, 502, 506, 630, 640, 1613, 1622, 3503, 3554, 3568, 3576], "ζ = 1/2*": [12, 51, 57, 66, 92, 110, 130, 131, 147, 151, 179, 191, 198, 267, 343, 357, 428, 467, 517, 615, 633, 1614, 1622, 3505, 3553, 3559, 3581], "ζ = 1": [22, 71, 75, 90, 96, 118, 124, 132, 145, 148, 179, 180, 208, 257, 346, 356, 435, 436, 517, 594, 630, 1609, 1626, 3506, 3551, 3556, 3584]}, "(0, 0, ζ)": {"ζ = 0": [0, 0, 0, 5, 91, 130, 131, 132, 145, 167, 181, 194, 215, 277, 333, 371, 391, 486, 506, 630, 642, 1599, 1622, 3501, 3503, 3554, 3588], "ζ = 1/4*": [40, 43, 56, 81, 109, 127, 128, 138, 140, 163, 186, 186, 215, 327, 343, 370, 414, 478, 492, 621, 631, 1601, 1618, 3501, 3509, 3554, 3586], "ζ = 1/2": [64, 77, 83, 96, 111, 120, 141, 142, 147, 158, 176, 181, 214, 354, 360, 413, 432, 457, 469, 613, 620, 1604, 1614, 3501, 3515, 3555, 3584]}}, "density_of_states": {"bin_width_cm-1": 200, "percent_of_modes": [44, 14, 12, 7, 0, 0, 0, 0, 7, 0, 0, 0, 0, 0, 0, 0, 0, 14, 1]}, "mean_frequency_cm-1": 839, "mean_frequency_by_element_cm-1": {"Co": 167, "O": 393, "H": 1599, "Br": 104}, "debye_temperature_of_the_mean_frequency_K": 1610, "widest_gap_cm-1": 1872, "branch_groups": [{"branches": 10, "range_cm-1": [0, 170], "kinetic_energy_percent": {"Br": 55, "O": 24, "Co": 19}}, {"branches": 3, "range_cm-1": [176, 215], "kinetic_energy_percent": {"O": 47, "Co": 25, "Br": 15, "H": 12}}, {"branches": 6, "range_cm-1": [252, 517], "kinetic_energy_percent": {"H": 69, "O": 26}}, {"branches": 2, "range_cm-1": [594, 646], "kinetic_energy_percent": {"H": 89, "O": 10}}, {"branches": 2, "range_cm-1": [1599, 1626], "kinetic_energy_percent": {"H": 92}}, {"branches": 4, "range_cm-1": [3498, 3657], "kinetic_energy_percent": {"H": 94}}], "zero_point_energy_meV_per_atom": 156.1, "vibrational_free_energy_meV_per_atom": {"50 K": 155, "100 K": 152, "200 K": 139, "298 K": 119, "600 K": 25, "1000 K": -146}, "vibrational_entropy_J_per_K_mol_atoms": {"50 K": 3.3, "100 K": 8.5, "200 K": 16.9, "298 K": 23.1, "600 K": 35.7, "1000 K": 46.0}, "isochoric_heat_capacity_J_per_K_mol_atoms": {"50 K": 5.2, "100 K": 9.8, "200 K": 14.5, "298 K": 16.6, "600 K": 19.2, "1000 K": 20.9}, "isochoric_specific_heat_at_298_K_J_per_g_K": 0.587, "mean_on_site_force_constant_N_per_m": {"Co": 136, "O": 587, "H": 264, "Br": 63}, "rms_displacement_along_one_axis_at_298_K_Å": null, "rms_displacement_along_one_axis_at_0_K_Å": null, "rms_displacement_by_axis_at_298_K_Å": null}, "structure": {"cell": {"a": 7.631, "b": 8.68, "c": 3.707, "beta": 97.96}, "sites": [["Co", "2a", 0, 0, 0], ["O", "4g", 0, 0.2327, 0], ["H", "8j", 0.0865, 0.2986, 0.1436], ["Br", "4i", 0.245, 0, 0.5651]], "relaxed_in": "r²SCAN+U+rVV10 (U = 2.3 eV on Co)", "starting_structure": "a calculated one from the Materials Project"}, "ground_state": {"method": "r²SCAN+U+rVV10", "program": "dft", "energy_above_hull_meV_per_atom": 2, "magnetic_order": "antiferromagnetic"}, "notes_on_the_results": {"notes": ["No mode is imaginary at the wavevectors that were calculated. Between them the interpolation dips to 21i cm⁻¹ in a few modes, which is probably its own error. Calculated directly at q = (1/3, 0, −1/6), where it gave 21i, the lowest mode is 21 cm⁻¹.", "The mode of 5 cm⁻¹ at Γ is within the calculation's noise of zero, and so might be imaginary.", "The zone's boundary is listed only where a wave doubles the cell. The softest mode there has 66% of its kinetic energy on Br and 33% on O. O moves furthest.", "The displacements are unsettled and may be far off, and the sums at 50 to 200 K are less sure than the rest, since they rest on the longest waves, which the interpolation makes too soft.", "The forces are those of its calculated antiferromagnetic order at 0 K."]}, "run_times": {"this_property": ["r²SCAN+U+rVV10 single point, 85 runs (spin-polarised): from 6 s (18 atoms, 64 k-points) to 3.1 min (108 atoms, 12 k-points) on 16 vCPUs (AMD EPYC), summing to 62 min.", "PBEsol+U single point, 4 runs (18 atoms, spin-polarised): from 6 s (20 k-points, light settings) to 10 s (40 k-points) on 4 vCPUs (AMD EPYC), summing to 34 s.", "PBEsol+U search for the lowest filling of the orbitals, 2 runs (18 atoms, spin-polarised, light settings): 7 s (8 k-points) and 20 s (12 k-points) on 4 vCPUs (AMD EPYC).", "PBEsol+U relaxation, 3 runs (18 atoms, spin-polarised): from 8 s (32 k-points, 2 steps) to 31 s (40 k-points, 15 steps) on 16 vCPUs (AMD EPYC), summing to 54 s.", "PBEsol+U single point with band energies, 2 runs (18 atoms, 160 k-points, spin-polarised): 13 s (bands at 67 k-points) and 13 s (bands at 11 k-points) on 16 vCPUs (AMD EPYC).", "PBEsol+U DFPT permittivity and Born charges with their ground state (18 atoms, 72 k-points, further k-points of its own for the field's response, spin-polarised): 45 s on 16 vCPUs (AMD EPYC).", "phonopy, phonon spectrum and thermal properties from given force constants (9 atoms): 4 s on 4 vCPUs (AMD EPYC).", "phonopy, phonon density of states from given force constants (9 atoms): 2 s on 4 vCPUs (AMD EPYC).", "phonopy, phonon dispersion from given force constants (9 atoms): 2 s on 4 vCPUs (AMD EPYC).", "Together these used 17 vCPU-hours."]}}